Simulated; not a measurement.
{"formula": "ScNbCoRu", "space_group": "F-43m", "property": "Mössbauer parameters", "of": {"nucleus": "99Ru"}, "method": {"name": "r²SCAN", "program": "dft", "known_error": "In our tests its isomer shifts missed 11 measured ones by 0.06 mm/s on average, of a range of 1.9."}, "notes": ["The parameters are for atoms at rest. Velocities are for the γ ray of 89.4 keV.", "The hyperfine field rests on the calculated magnetic order, leaves out its orbital and dipolar parts, which can be as large, and isn't given as a value. In our tests on two oxides, with parallel spins, it was 0.9 and 2.9 times the measured one.", "The isomer shift is against Ru metal, from the density at the nucleus by a straight line that is fitted to the measured shifts of 11 sites. Four of those are complex ions, which we calculated in salts of our own choice.", "The remaining notes are on the crystal's structure and ground state.", "r²SCAN puts the magnetic metals Cr, Fe and Co too low in energy beside many of their compounds, so one that has been made can seem unstable, most of all where that element is among its competing phases.", "r²SCAN can give a metal moments that are too large, or that the real one lacks, and can choose the wrong order."], "structure": {"cell": {"a": 6.287}, "sites": [["Sc", "4a", 0, 0, 0], ["Nb", "4b", 0.5, 0.5, 0.5], ["Co", "4c", 0.25, 0.25, 0.25], ["Ru", "4d", 0.75, 0.75, 0.75]], "relaxed_in": "r²SCAN", "starting_structure": "a calculated one from the Alexandria database"}, "values": {"sites": {"Ru": {"isomer_shift_mm_per_s": 0.22, "quadrupole_coupling_mm_per_s": 0, "contact_hyperfine_field_T": null}}}, "ground_state": {"method": "r²SCAN", "program": "dft", "energy_above_hull_meV_per_atom": 42, "magnetic_order": "ferromagnetic"}, "notes_on_the_results": {"notes": ["At Ru the calculation gives a contact hyperfine field of +27.9 T, counted as positive along the crystal's net spin moment.", "By Löwdin's projections, Ru's d orbitals hold 7.42 electrons. These counts move charge from anions to cations, so they compare only between sites with like neighbours, and to about 0.03 electron."]}, "run_times": {"this_property": ["r²SCAN single point with electric field gradients (4 atoms, 25×25×25 k-mesh, spin-polarised): 59 s on 16 vCPUs (Intel Xeon).", "r²SCAN single point with electric field gradients (4 atoms, 18×18×18 k-mesh, spin-polarised): 99 s on 4 vCPUs (Intel Xeon).", "r²SCAN single point (4 atoms, 3,456 k-points, spin-polarised): 68 s on 4 vCPUs (Intel Xeon).", "Together these used 27 vCPU-minutes."]}}